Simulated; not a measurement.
{"material": "amorphous Ge₂₄Se₇₆", "family": "selector and phase-change alloys", "design": {"base": "Se", "second": "Ge", "second_percent": 24, "third": null, "third_percent": 0, "fourth": null, "fourth_percent": 0}, "nominal_atomic_percent": {"Ge": 24.0, "Se": 76.0}, "method": "A learned potential (a NEP) cooled 6 melts of about 100 atoms (starting temperature 1200 K) at 0.7 K/ps, under 0.3 GPa, and another, PET-MAD, annealed them. r²SCAN+rVV10 then relaxed each glass's atoms and volume at 0 K. The melts were cooled under a load, which was chosen to bring six trial glasses near their measured densities. So fast a quench leaves more disorder than a real glass has, and the composition may really crystallise or unmix. VASP then calculated the cells in r²SCAN+rVV10 at one k-point, without spin. A cell counts as relaxed if no force is over 0.15 eV/Å. A learned potential proposes how the ions follow a strain or a field, and directions in which it slides are pinned. That can leave one cell's modulus a fifth too high. The moduli are Voigt's averages, an upper bound. Neighbours are counted within 0.4 Å of the sum of their covalent radii but not across four-membered rings, and their means are over the atoms. The mean bond length averages each kind of bond's median. The formation energy is from the elements' crystals and molecules, whose runs had their own cutoff and k-meshes, with no correction. The electrons' responses are plain r²SCAN's. The spectrum is of independent electrons on a finer mesh, with the empty bands raised by HSE06's shift. Tauc's line is fitted where α is 100,000 to 400,000 per cm. The index is at 1550 nm, from that spectrum alone. The index leaves out the defects' absorption, below the Tauc gap or under 0.25 eV in r²SCAN. A nearly gapless cell's index can be a fifth from the others'.", "check_against_measurements": {"summary": "Against measurements on chalcogenide films and glasses, this method's mean error, and its root-mean-square error in a change, were: density 3% low and 4% (32 cases, and 1 with no value); Young's modulus 14% low and 20% (32 cases); index 7% high and 11% (18 cases); dielectric constant κ 4% high and 24% (8 cases, and 2 with no value); Tauc gap 22% low and 29% (27 cases). Over amorphous materials of all sorts, they were 1% high and 2% for 50 bond lengths, and 1% high and 13% for 53 coordination numbers. Between like materials the Tauc gap did no better than predicting no change. There were too few cases to judge dielectric constant κ. No formation energy or thermal conductivity was compared.", "properties": {"density": {"bar": "met", "least_change_taken_as_resolved": "10%"}, "Young's modulus": {"bar": "missed, with an error in a change of 20%, against a bar of 13% and 44% for predicting no change", "least_change_taken_as_resolved": "22%"}, "refractive index": {"bar": "missed, with an error in a change of 11%, against a bar of 3.5% and 22% for predicting no change", "least_change_taken_as_resolved": "13%"}, "mean bond length": {"bar": "missed, with an error in a change of 2.7% among films, against a bar of 2% and 22% for predicting no change", "least_change_taken_as_resolved": "4%"}, "mean coordination number": {"bar": "missed, with an error in a change of 13% (15% among films), against a bar of 10% and 69% for predicting no change", "least_change_taken_as_resolved": "17%"}}, "failed": {"Tauc gap, between like materials": "an error in a change of 29%, against a bar of 9% and 24% for predicting no change"}}, "remarks": ["Tauc's line is fitted to the cells' mean r²SCAN spectrum of independent electrons, raised by that much, where α is 100,000 to 400,000 cm⁻¹."], "density_g_per_cm3": {"mean": 4.117, "standard_error": 0.033, "cells": 6}, "youngs_modulus_gpa": {"mean": 13.678, "standard_error": 0.42, "cells": 6}, "refractive_index": {"mean": 2.428, "standard_error": 0.023, "cells": 4}, "static_dielectric_constant": {"mean": 7.466, "standard_error": 0.138, "cells": 4}, "tauc_gap_ev": {"mean": 1.878, "standard_error": 0.045, "cells": 4}, "mean_coordination": {"mean": 2.48, "standard_error": 0.0, "cells": 6}, "mean_bond_length_angstrom": {"mean": 2.376, "standard_error": 0.001, "cells": 6}, "formation_energy_ev_per_atom": {"mean": -0.136, "standard_error": 0.003, "cells": 6}, "reuss_lower_bound_on_youngs_modulus_gpa": 11.672, "neighbours": {"Ge": {"Se": {"number": 4.0, "median_distance_angstrom": 2.382}}, "Se": {"Ge": {"number": 1.263, "median_distance_angstrom": 2.382}, "Se": {"number": 0.737, "median_distance_angstrom": 2.354}}}, "spectrum": {"note": "Near and below the gap it includes the defect states that so fast a quench leaves.", "photon_energy_ev": [0.9, 1.4, 1.9, 2.4, 2.9, 3.4, 3.9, 4.4, 4.9], "epsilon_2": [0.0, 0.0, 0.023, 1.307, 3.454, 5.624, 6.054, 5.261, 5.608]}, "notes_on_the_results": {"remarks": ["HSE06's highest filled and lowest empty levels at Γ, which may be a defect's, lie 1.93, 2.08, 2.03, 2.19 eV apart in the cells. It puts the six levels on each side of the gap 0.64 eV further apart, on average, than r²SCAN does.", "The cells' own indices are 2.440, 2.478, 2.424, 2.367, and those cells' mean density is 4.130 g/cm³."]}, "run_times": ["melt and quench on a learned NEP in LAMMPS, and an anneal on PET-MAD-S 1.6, 6 runs (100 atoms): 842 to 1,371 s each on 4 vCPUs (AMD EPYC).", "r²SCAN+rVV10 relaxation in VASP, 6 runs (100 atoms): 357 to 792 s each on 16 vCPUs (AMD EPYC, Intel Xeon).", "r²SCAN response to a field in VASP, 4 runs (100 atoms): 1,113 to 3,768 s each on 16 vCPUs (AMD EPYC, Intel Xeon).", "r²SCAN+rVV10 force constants in VASP, 4 runs (100 atoms): 443 to 735 s each on 16 vCPUs (AMD EPYC, Intel Xeon).", "r²SCAN+rVV10 elastic constants in VASP, 6 runs (100 atoms): 684 to 1,395 s each on 16 vCPUs (AMD EPYC, Intel Xeon).", "HSE06 levels in VASP, 4 runs (100 atoms): 178 to 234 s each on 16 vCPUs (AMD EPYC, Intel Xeon).", "r²SCAN optical spectrum in VASP, 4 runs (100 atoms): 435 to 684 s each on 16 vCPUs (AMD EPYC, Intel Xeon)."]}